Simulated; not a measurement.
{"formula": "Bi6WO12", "space_group": "R-3", "property": "surface energy and band edges", "of": {"face": "(1 4 -5 0)", "termination": "2 Bi (out of Bi6WO4), with 2 O at 0.32 Å, 2 O at 0.59 Å, Bi4WO4 (out of Bi6WO4) at 1.97 Å and 2 O at 2.29 Å beneath it as cut"}, "method": {"name": "r²SCAN on a slab, with HSE06 for the band edges that are marked so", "program": "dft", "known_error": "In our tests on ten faces, ionisation energies were on average 0.4 eV off in HSE06 and 0.8 in r²SCAN, and up to 1.1 and 1.7 too low (MgO), and seven faces' affinities 0.3 and 0.4 eV off on average, and up to 0.9 and 1.2; the surface energy is untested."}, "notes": ["Layers, chains or molecules can stay where the learned potential left them, with forces under the limit, so the outer atoms' moves are unsure.", "The cut isn't flat, but goes round some atoms.", "The cut breaks only long contacts, 24.1 Bi–O (2.70 to 2.94 Å) per nm², for the two new faces together.", "The slab is bare and stoichiometric. A learned potential (PET-OMat) chose its cut and starting positions, from which r²SCAN relaxed it, with its middle held. A reconstruction may have been missed.", "The remaining notes are on the crystal's structure and ground state.", "With spin–orbit coupling a gap in r²SCAN is usually too narrow, so it needn't be nearer the real one than the gap without."], "values": {"surface_energy_J_per_m2": 0.3, "ionisation_energy_eV": 4.8, "electron_affinity_eV": 2.08, "ionisation_energy_hse06_eV": 5.21, "electron_affinity_hse06_eV": 1.8, "gap_at_face_eV": 2.71, "tensile_surface_stress_averaged_over_directions_N_per_m": 0.4, "outer_atoms_move_out_from_slab_middle_A": {"Bi": -0.15}}, "structure": {"cell": {"a": 10.446, "c": 9.353}, "sites": [["Bi", "18f", 0.0466, 0.2374, 0.6599], ["W", "3a", 0, 0, 0], ["O", "18f", 0.0409, 0.1686, 0.8835], ["O", "18f", 0.0393, 0.1994, 0.3861]], "relaxed_in": "r²SCAN", "starting_structure": "a calculated one from the Alexandria database", "slab": {"atoms": 171, "thickness_A": 17.8, "surface_cell": {"a": 9.35, "b": 16.26, "gamma": 101.1}}}, "ground_state": {"method": "r²SCAN", "program": "dft", "energy_above_hull_meV_per_atom": 13, "magnetic_order": "none"}, "notes_on_the_results": {"notes": ["The values leave out spin–orbit coupling, which takes the crystal's gap from 2.71 to 2.18 eV, and can move both band edges.", "The remaining notes are on the crystal's structure and ground state.", "Without spin–orbit coupling, a wide gap in r²SCAN of an oxide of Bi is typically within about 10% of the measured edge of absorption."]}, "run_times": {"this_property": ["The learned potential PET-OMat, first guess at the structure, which DFT may not use (19 atoms): 10 s on 4 vCPUs (AMD EPYC).", "The learned potential PET-OMat, screening and relaxations of candidate slabs, 3 runs (at most 128 atoms): from 90 s (1 face) to 6.5 min (14 faces) on 16 vCPUs, summing to 9.7 min.", "r²SCAN relaxation in a fixed cell, 6 runs (cell with vacuum): from 20 s (38 atoms, 6 k-points, 6 steps) to 2.6 min (171 atoms, 2 k-points, 7 steps) on 16 vCPUs (AMD EPYC), summing to 7.4 min.", "r²SCAN single point, 9 runs: from 14 s (19 atoms, 78 k-points) to 2.1 min (171 atoms, 6 k-points, cell with vacuum) on 16 vCPUs (AMD EPYC), summing to 6.5 min.", "r²SCAN single point, 3 runs: from 16 s (19 atoms, 48 k-points) to 29 s (38 atoms, 4 k-points, cell with vacuum) on 4 vCPUs (AMD EPYC), summing to 62 s.", "r²SCAN single point with band energies, 3 runs (cell with vacuum): from 44 s (57 atoms, 9 k-points, bands at 20 k-points) to 4.3 min (171 atoms, 6 k-points, bands at 14 k-points) on 16 vCPUs (AMD EPYC), summing to 6.4 min.", "r²SCAN single point with band energies, 2 runs (19 atoms, bands at 1 k-point): 8 s (3×3×3 k-mesh) and 13 s (54 k-points) on 4 vCPUs (AMD EPYC).", "HSE06 single point with band energies (19 atoms, 54 k-points, bands at 4 k-points): 43 s on 16 vCPUs (AMD EPYC).", "HSE06 single point, 2 runs (cell with vacuum): 34 min (76 atoms, 4 k-points) and 69 min (114 atoms, 2 k-points) on 32 vCPUs.", "HSE06 single point (38 atoms, 4 k-points, cell with vacuum): 11 min on 16 vCPUs (AMD EPYC).", "Together these used 66 vCPU-hours.", "These runs were for 3 cuts of its faces together."]}}